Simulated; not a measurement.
{"formula": "RbNp(AsO4)2", "space_group": "R-3", "property": "magnetic ground state among collinear orders", "method": {"name": "r²SCAN+U (U = 1 eV on Np)", "program": "dft", "known_error": "Our tests don't give its error for the magnetic order of a compound of Np or Pu, and it can choose the wrong order, or give one to a crystal that really has none."}, "notes": ["The moments are spins alone, and a site's is that within a sphere whose radius is about 0.4 of its atom's shortest bond.", "A label such as O2 counts that element's sites, in the structure's order.", "The values with spin–orbit coupling rest on a further run, with no atom moved and the spins started along c. All the others leave it out. A small change in an actinide's spin doesn't show that the coupling matters little.", "The moments on neptunium are the spins alone, without the orbital moment, which opposes the spin and is usually as large or larger. The real moments on neptunium, and their order, may be quite different, or they may vanish.", "With spin–orbit coupling a gap in r²SCAN+U is usually too narrow, so it needn't be nearer the real one than the gap without."], "caution": "Some of these results are doubtful; see the notes after them.", "values": {"magnetic_order": "ferromagnetic", "kind_of_order_is_decided_in_this_method": false, "net_moment_μB_per_formula_unit": 2.0, "magnetisation_T": 0.11, "site_moments_μB": {"Np": 1.87, "O2": -0.03}, "with_spin_orbit": {"sizes_of_spin_moments_μB": {"Np": 1.75}, "net_spin_moment_μB_per_formula_unit": 1.9}, "without_it_on_the_same_k_points": {"sizes_of_spin_moments_μB": {"Np": 1.87}, "net_spin_moment_μB_per_formula_unit": 2.0}, "list_of_orders": [{"order": "parallel spins", "energy_meV_per_magnetic_atom": 0}, {"order": "spins opposed in none of the Np–Np pairs at 5.18 Å and all at 9.50 Å", "energy_meV_per_magnetic_atom": 0.0}, {"order": "spins opposed in 2/3 of the Np–Np pairs at 5.18 Å and 2/3 at 9.50 Å", "energy_meV_per_magnetic_atom": 1.1}, {"order": "spins opposed in 2/3 of the Np–Np pairs at 5.18 Å and 1/3 at 9.50 Å", "energy_meV_per_magnetic_atom": 1.1}]}, "structure": {"cell": {"a": 5.183, "c": 27.049}, "sites": [["Rb", "3a", 0, 0, 0], ["Np", "3b", 0, 0, 0.5], ["As", "6c", 0, 0, 0.2394], ["O", "6c", 0, 0, 0.2996], ["O", "18f", 0.0175, 0.3771, 0.8808]], "relaxed_in": "r²SCAN+U (U = 1 eV on Np)", "starting_structure": "a calculated one from the Alexandria database"}, "ground_state": {"method": "r²SCAN+U", "program": "dft", "energy_above_hull_meV_per_atom": 12}, "notes_on_the_results": {"notes": ["By their coarse meshes of k-points, the list's energies can be several meV off.", "The magnetic order is undecided, since the lowest states are too close to rank with confidence. One of them has opposed spins and no net moment, and the values are for another.", "This is the lowest state found from six collinear starts. The list's distances and energies, per Np, are from rougher runs with fewer k-points, on the structure relaxed from parallel spins. With the full k-points, and relaxed only where that promised a gain, the best other state lies within 0.1 meV per Np of it. In the rougher runs, an opposed order at +1.1 meV per Np has a gap in r²SCAN+U that is 0.09 eV wider than parallel spins'. The list leaves out further states, from +1.1 up.", "The electrons with a U may settle in several states, and this is the lowest that a search found in this cell."]}}